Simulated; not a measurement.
{"formula": "Rb2TeI6", "space_group": "P4/mnc", "property": "spin–orbit splittings at the band edges", "method": {"name": "r²SCAN with spin–orbit coupling", "program": "dft", "known_error": "In our tests on 11 semiconductors with no atom heavier than tellurium, r²SCAN's split-off energies were typically 5% under the measured ones (in Carrier and Wei, arXiv:cond-mat/0403409), while its gaps are usually too narrow, and its spin splittings have had only one test against measurement (Sakano et al., arXiv:1205.3005)."}, "notes": ["The bands, and so the gap, were made self-consistent with spin–orbit coupling, with no atom moved.", "The crystal has an inversion, which with time reversal keeps every level twofold, so no band's spins are split.", "The remaining notes are on the crystal's structure and ground state.", "The gap of a halide in r²SCAN+rVV10 is typically 25 to 35% too narrow, by our tests.", "With spin–orbit coupling a gap in r²SCAN+rVV10 is usually too narrow, so it needn't be nearer the real one than the gap without."], "caution": "The crystal's structure or ground state is in some doubt; see the notes after the results.", "structure": {"cell": {"a": 7.939, "c": 12.162}, "sites": [["Rb", "4d", 0, 0.5, 0.25], ["Te", "2a", 0, 0, 0], ["I", "4e", 0, 0, 0.2432], ["I", "8h", 0.2051, 0.3095, 0]], "relaxed_in": "r²SCAN+rVV10", "starting_structure": "a calculated one from the Materials Project"}, "values": {"r²SCAN_gap_without_the_coupling_eV": 1.64, "r²SCAN_gap_with_the_coupling_eV": 1.46, "valence_top_at": "M", "conduction_bottom_at": "R", "valence_spin_splitting_meV": 0, "valence_spin_splitting_coefficient_α_eV_Å": 0, "conduction_spin_splitting_meV": 0, "conduction_spin_splitting_coefficient_α_eV_Å": 0}, "measured": ["Measured: optical gap 1.43 eV (optical).", "Measured: optical gap 1.46 eV (300 K, diffuse reflectance)."], "ground_state": {"method": "r²SCAN+rVV10", "program": "dft", "energy_above_hull_meV_per_atom": 0, "magnetic_order": "none"}, "notes_on_the_results": {"notes": ["Without the coupling, neither edge is a threefold level that lies clear of the other bands, so no split-off energy is given.", "The remaining notes are on the crystal's structure and ground state.", "The ground state's band edges weren't searched for again with spin–orbit coupling, so its gap with that may be too wide."]}, "run_times": {"this_property": ["r²SCAN single point, 2 runs (18 atoms): 15 s (18 k-points) and 23 s (75 k-points) on 4 vCPUs (AMD EPYC).", "r²SCAN single point with band energies, 2 runs (18 atoms, 18 k-points): 12 s (bands at 17 k-points) and 12 s (bands at 18 k-points) on 16 vCPUs (AMD EPYC).", "r²SCAN+SOC single point with band energies (18 atoms, 18 k-points, with a search for the band edges over many further k-points): 28 s on 16 vCPUs (AMD EPYC).", "Together these used 16 vCPU-minutes."]}}